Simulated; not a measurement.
{"formula": "CrCo3As4", "space_group": "Pm", "property": "magnetic moments under pressure", "method": {"name": "r²SCAN, from cells of slightly less and more volume with the shape and atoms relaxed, at 0 K", "program": "dft", "known_error": "In our tests of r²SCAN on three strongly magnetic metals, the net moment's fall with pressure was within 12% of the measured one in two of them, but three times too small in YFe₂, and in 29 crystals whose d ln m/d ln V was 1 or more, another meta-GGA found no magnetic order in half, and typically differed by a factor of two in the rest."}, "notes": ["The remaining notes are on the crystal's structure and ground state.", "r²SCAN puts the magnetic metals Cr, Fe and Co too low in energy beside many of their compounds, so one that has been made can seem unstable, most of all where that element is among its competing phases.", "r²SCAN can give a metal moments that are too large, or that the real one lacks, and can choose the wrong order."], "caution": "The crystal's structure or ground state is in some doubt; see the notes after the results.", "structure": {"cell": {"a": 5.184, "b": 3.559, "c": 6.132, "beta": 90.39}, "sites": [["Cr", "1a", 0, 0, 0], ["Co", "1a", 0.4997, 0, 0.0488], ["Co", "1b", 0.4927, 0.5, 0.5064], ["Co", "1b", 0.9951, 0.5, 0.5642], ["As", "1a", 0.2217, 0, 0.3695], ["As", "1a", 0.7124, 0, 0.6845], ["As", "1b", 0.2974, 0.5, 0.8537], ["As", "1b", 0.7666, 0.5, 0.2041]], "relaxed_in": "r²SCAN", "starting_structure": "a calculated one, made by putting other elements into a structure from the Materials Project or the Crystallography Open Database and relaxing it with the learned potential PET-OMat"}, "values": {"log_moment_slope_with_log_volume": 2.16, "hydrostatic_bulk_modulus_GPa": 113}, "ground_state": {"method": "r²SCAN", "program": "dft", "energy_above_hull_meV_per_atom": 55, "magnetic_order": "antiferromagnetic"}, "notes_on_the_results": {"notes": ["With 2% less and more volume (steps of 0.02 in ln V), and the shape and atoms relaxed, in the same magnetic order, the pressure changes by +2.33 and −2.17 GPa, which is a bulk modulus of 113 GPa. Each 1% of volume changes a by 0.17%, b by 0.36% and c by 0.47%, and the angles too.", "The integral of the spin density's size, which is 0.67 μB per atom, changes by −4.40% when squeezed and by +4.24% when stretched, so d ln m/d ln V is 2.16.", "The remaining notes are on the crystal's structure and ground state.", "Against the structure on which the magnetic orders were first compared, the lowest one's relaxation strains the crystal by up to 1.9% and shifts atoms by up to 0.07 Å."]}, "run_times": {"this_property": ["r²SCAN relaxation in a fixed cell, 9 runs (16 atoms, 378 k-points, spin-polarised): from 76 s (2 steps) to 2.8 min (5 steps) on 16 vCPUs (AMD EPYC), summing to 17 min."]}}